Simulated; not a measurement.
{"formula": "PbUTaS6", "space_group": "P-31c", "property": "relaxed structure and formation energy", "method": {"name": "r²SCAN+rVV10", "program": "dft", "known_error": "On compounds of Pa to Cm in our tests, with or without rVV10, it missed over 50 measured formation enthalpies by 0.07 to 0.08 eV per atom and 147 volumes by 2.2% on average. Its competing phases and elements may have used any of our builds. Put on one zero, their energies agreed within 0.13 meV per atom in nine of ten, but about one magnetic run in fifty ended in another state."}, "notes": ["A learned potential took the relaxation's first steps, and DFT finished it. No distortion of lower symmetry was looked for, except any that an order of spins or orbitals brings, so the crystal may be unstable against one.", "The values with spin–orbit coupling rest on a further run, with no atom moved and the spins started along c. All the others leave it out. With Pa to Cm we haven't tested the coupling's effect on the formation energy against measurement, and it can differ much between functionals and between programs.", "The hull is built from a list of measured and predicted phases of these elements, in the same method. Most of those were relaxed by a learned potential and then loosely by DFT, which in a few left the potential's cell as it was.", "In our tests the cohesive energies of 22 transition metals missed by 0.4 eV per atom on average, and a compound carries its elements' errors in proportion.", "In our tests the cohesive energies of Th to Cm missed by up to 1 eV per atom.", "Without spin–orbit coupling, which lowers free atoms of Tl, Pb, Bi and Po, the cohesive energy is too high.", "Our list of phases has no other structure of this formula, so none was compared.", "A partly filled 5f shell has several states in r²SCAN, and a calculation can end in one that is up to 0.1 eV per atom above the lowest, with another gap and another ranking of the magnetic orders.", "The moments on uranium are the spins alone, without the orbital moment, which opposes the spin and is usually as large or larger. The real moments on uranium, and their order, may be quite different, or they may vanish.", "Uranium has no stable isotope, so this crystal is radioactive.", "Its gap is called direct or indirect in the zone of the magnetic cell, which is twice as large as the crystal's primitive cell and folds its bands. r²SCAN puts the filled 5f levels of uranium too high and the empty ones too low, so the real gap may be much wider than r²SCAN's.", "Its band edges weren't searched for again with spin–orbit coupling, so its gap with that may be too wide. Its two gaps alone don't show whether spin–orbit coupling has inverted the bands.", "With spin–orbit coupling a gap in r²SCAN+rVV10 is usually too narrow, unless the bands are inverted, so it needn't be nearer the real one than the gap without.", "r²SCAN+rVV10 can choose the wrong magnetic order, or give one to a crystal that really has none."], "values": {"formation_energy_eV_per_atom": -1.132, "energy_above_hull_meV_per_atom": 51, "cohesive_energy_eV_per_atom": 5.12, "band_gap_eV": 0.46, "gap_is_direct": false, "least_direct_gap_eV": 0.52, "density_g_per_cm3": 6.0, "volume_Å3_per_atom": 25.17, "magnetic_order": "antiferromagnetic", "kind_of_order_is_decided_in_this_method": true, "net_moment_μB_per_formula_unit": 0.0, "formation_energy_with_spin_orbit_eV_per_atom": -1.113, "band_gap_with_spin_orbit_eV": 0.34, "dimensions_of_bonding": 3, "is_polar": false, "nearest_neighbours_Å": {"Ta–S": 2.44, "U–S": 2.6, "Pb–S": 2.92}, "neighbours": {"Pb": "6 S at 2.92 Å [PbS₆ octahedron]", "U": "6 S at 2.60 Å [US₆ octahedron, angles 80 to 97°]", "Ta": "6 S at 2.44 Å [TaS₆ octahedron, angles 86 to 97°]", "S": "1 Ta at 2.44 Å, 1 U at 2.60 Å and 1 Pb at 2.92 Å"}, "shortest_distances_of_other_pairs_Å": {"U–Ta": 3.79}, "lowest_mixture_of_other_formulas": [{"formula": "TaS3", "space_group": "P2_1/m", "share_of_atoms": 0.444, "formation_energy_eV_per_atom": -0.964, "structure_is_from": "the Materials Project"}, {"formula": "PbU2S5", "space_group": "P2_1/c", "share_of_atoms": 0.444, "formation_energy_eV_per_atom": -1.529, "structure_is_from": "the Materials Project"}, {"formula": "PbS", "space_group": "Fm-3m", "share_of_atoms": 0.111, "formation_energy_eV_per_atom": -0.671, "structure_is_from": "the Materials Project"}], "energy_above_that_mixture_meV_per_atom": 51}, "structure": {"cell": {"a": 6.563, "c": 12.145}, "sites": [["Pb", "2b", 0, 0, 0], ["U", "2c", "1/3", "2/3", 0.25], ["Ta", "2d", "2/3", "1/3", 0.25], ["S", "12i", 0.0187, 0.3809, 0.6317]], "relaxed_in": "r²SCAN+rVV10", "before_relaxation": {"source": "a calculated one from the Alexandria database", "space_group": "P-31c", "cell": {"a": 6.571, "c": 12.5}, "sites": [["Pb", "2b", 0, 0, 0], ["U", "2c", "1/3", "2/3", 0.25], ["Ta", "2d", "2/3", "1/3", 0.25], ["S", "12i", 0.0166, 0.3806, 0.6342]]}}, "notes_on_the_results": {"notes": ["Through its 6 S, Pb shares corners with 6 U and 6 Ta. Through its 6 S, U shares edges with 3 Ta, and corners with 6 Pb. Through its 6 S, Ta shares edges with 3 U, and corners with 6 Pb.", "The formation energy is relative to fcc Pb, α-U, bcc Ta and orthorhombic S₈."]}, "run_times": {"relaxation_and_ground_state": ["The learned potential PET-OMat, first guess at the structure, which DFT may not use (18 atoms): 6 s on 4 vCPUs (AMD EPYC).", "r²SCAN+rVV10 single point, 4 runs (18 atoms, 32 k-points): from 13 s (light settings) to 44 s (spin-polarised) on 4 vCPUs (Intel Xeon), summing to 1.7 min.", "r²SCAN+rVV10 single point, 7 runs (spin-polarised): from 9 s (18 atoms, 144 k-points) to 72 s (36 atoms, 54 k-points) on 16 vCPUs, summing to 3.7 min.", "r²SCAN+rVV10 relaxation (18 atoms, 48 k-points, spin-polarised, 6 steps): 50 s on 16 vCPUs (AMD EPYC).", "r²SCAN+rVV10 single point with band energies, 3 runs (36 atoms, spin-polarised): from 53 s (54 k-points, bands at 46 k-points) to 2.3 min (54 k-points, bands at 20 k-points) on 16 vCPUs, summing to 4.1 min.", "r²SCAN+rVV10+SOC single point with band energies (36 atoms, 16 k-points, bands at 13 k-points): 54 s on 16 vCPUs (AMD EPYC).", "Together these used 2.7 vCPU-hours."]}}